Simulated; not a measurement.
{"formula": "Sr5Mg19Si12", "space_group": "P-62m", "property": "plasma frequency and Fermi velocity", "method": {"name": "r²SCAN", "program": "The DFT code and BoltzTraP2 26.3.1", "known_error": "In our tests on 28 metals, its plasma frequencies missed the measured ones by 13% in the median and were mostly too high, most of all in the magnets Fe and FeSn, at 1.7 and 2.6 times the measured."}, "notes": ["BoltzTraP2 interpolated the bands from 192 irreducible k-points. The sums over the Fermi surface are at 300 K, without spin–orbit coupling. The plasma frequency is Drude's, unscreened. All electrons are taken to have one mean free path λ, which isn't calculated. Correlations that make electrons heavier are left out."], "caution": "Some of these results are doubtful; see the notes after them.", "structure": {"cell": {"a": 14.508, "c": 4.379}, "sites": [["Sr", "2c", "1/3", "2/3", 0], ["Sr", "3g", 0.1858, 0, 0.5], ["Mg", "1a", 0, 0, 0], ["Mg", "3f", 0.5546, 0, 0], ["Mg", "3g", 0.7177, 0, 0.5], ["Mg", "6j", 0.1753, 0.8002, 0], ["Mg", "6k", 0.1243, 0.4817, 0.5], ["Si", "3f", 0.365, 0, 0], ["Si", "3f", 0.8246, 0, 0], ["Si", "6k", 0.1678, 0.6858, 0.5]], "relaxed_in": "r²SCAN", "starting_structure": "a calculated one from the Open Quantum Materials Database"}, "values": {"plasma_frequency_eV": 0.69, "rms_fermi_velocity_1e5_m_per_s": 2.73, "resistivity_times_mean_free_path_1e-16_ohm_m2": 311, "lowest_plasma_frequency_eV": 0.51, "highest_plasma_frequency_eV": 0.94, "resistivity_times_mean_free_path_along_best_axis_1e-16_ohm_m2": 164, "resistivity_times_mean_free_path_along_worst_axis_1e-16_ohm_m2": 563}, "ground_state": {"method": "r²SCAN", "program": "dft", "energy_above_hull_meV_per_atom": 0, "magnetic_order": "none"}, "notes_on_the_results": {"notes": ["The plasma frequency is 0.51 eV in the ab plane and 0.94 along c, with a root mean square of 0.69. On their own k-mesh, these sums have 0.054 states per eV and atom at the Fermi level.", "The resistivity times λ is 563 × 10⁻¹⁶ Ω m² in the ab plane and 164 along c, with a harmonic mean of 311.", "In this method it has few carriers, whose number rests on a slight overlap of the bands, so these figures are only rough.", "The remaining notes are on the crystal's structure and ground state.", "The ground state's bands, in r²SCAN, touch or overlap only slightly, and that functional can close a real gap."]}, "run_times": {"this_property": ["r²SCAN single point with band energies, 7 runs (36 atoms, 81 k-points): from 43 s (bands at 24 k-points) to 4.2 min (bands at 320 k-points) on 16 vCPUs, summing to 16 min.", "BoltzTraP2, band interpolation and Boltzmann transport, 4 runs (36 atoms, 10 bands): from 2 s (24 irreducible k-points) to 3 s (192 irreducible k-points) on 4 vCPUs (Intel Xeon), summing to 9 s.", "Together these used 4.3 vCPU-hours."]}}